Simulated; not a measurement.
{"formula": "NaSc(SeO3)2", "space_group": "Pnma", "property": "the gap, split-off energies, and Rashba and valley splittings of an insulator", "method": {"name": "a study of the band edges with spin–orbit coupling, starting from the crystal as relaxed in r²SCAN", "program": "dft", "settings": {"functional": "r2SCAN"}, "run_in": "r²SCAN with spin–orbit coupling", "as_run": ["The DFT code calculated the crystal again in r²SCAN with spin–orbit coupling, self-consistently and with no atom moved."], "in_general": "The DFT code finds the band edges self-consistently with spin–orbit coupling, on the ground state's structure. A Rashba or other linear coefficient is half the slope at which the spins' branches part, from where time reversal joins them. In r²SCAN, split-off energies lie typically 5% under the measurements in Carrier and Wei (arXiv:cond-mat/0403409). One giant Rashba splitting matches Sakano's photoemission (arXiv:1205.3005). The gaps are too narrow. The DFT code gives the levels and spins. Our own scripts take their differences and slopes, and take the crystal field out of a split-off energy by Hopfield's model."}, "notes": ["The DFT code calculated the crystal again in r²SCAN with spin–orbit coupling, self-consistently and with no atom moved.", "The crystal has an inversion, which with time reversal keeps every level twofold, so no band's spins are split."], "structure": {"cell": {"a": 12.793, "b": 5.497, "c": 8.149}, "sites": [["Na", "4c", 0.1073, 0.25, 0.0129], ["Sc", "4c", 0.4008, 0.25, 0.2008], ["Se", "4c", 0.2081, 0.25, 0.4952], ["Se", "4c", 0.4293, 0.25, 0.7826], ["O", "4c", 0.336, 0.25, 0.4383], ["O", "4c", 0.476, 0.25, 0.9766], ["O", "8d", 0.0037, 0.5131, 0.1974], ["O", "8d", 0.2102, 0.0079, 0.625]], "relaxed_in": "r²SCAN", "starting_structure": "a measured one from the Crystallography Open Database"}, "values": {"band_gap_with_spin–orbit_coupling_in_r²SCAN_in_eV": 4.31, "split-off_energy_of_the_valence_edge_in_r²SCAN_in_eV": null, "spin_splitting_at_the_valence_edge_in_r²SCAN_in_meV": 0, "linear_coefficient_of_the_valence_edge's_spin_splitting_in_r²SCAN_in_eV_Å": 0, "share_of_Rashba's_pattern_in_the_valence_edge's_spins_in_r²SCAN_in_%": 0, "share_of_the_valence_edge's_spins_on_one_axis_in_r²SCAN_in_%": null, "overall_share_of_the_valence_edge's_spins_on_one_axis_in_r²SCAN_in_%": null, "split-off_energy_of_the_conduction_edge_in_r²SCAN_in_eV": null, "spin_splitting_at_the_conduction_edge_in_r²SCAN_in_meV": 0, "linear_coefficient_of_the_conduction_edge's_spin_splitting_in_r²SCAN_in_eV_Å": 0, "share_of_Rashba's_pattern_in_the_conduction_edge's_spins_in_r²SCAN_in_%": 0, "share_of_the_conduction_edge's_spins_on_one_axis_in_r²SCAN_in_%": null, "overall_share_of_the_conduction_edge's_spins_on_one_axis_in_r²SCAN_in_%": null, "valley_splitting_of_the_valence_edge_in_r²SCAN_in_meV": 0}, "notes_on_the_results": {"notes": ["Band gap with the coupling: 4.31 eV, indirect, from Γ to the zone-boundary point k = (0, 0, 0.5), against 4.32 eV without it. At the valence edge's k-point the direct gap is only 56 meV wider. Here k is in the reciprocal axes of the conventional cell.", "Without the coupling, neither edge is a threefold level that lies clear of the other bands, so no split-off energy is given."]}, "run_times": {"this_calculation": ["r²SCAN+SOC single point with band energies (40 atoms, 24 k-points, with a search for the band edges over many further k-points): 37 s on 16 vCPUs (AMD EPYC)."]}}